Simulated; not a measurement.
{"formula": "Sr2CoSbO6", "space_group": "C2/m", "property": "barrier to an ion's migration", "of": {"ion": "O", "charge": -2, "mechanism": "vacancy", "path": "the easiest"}, "method": {"name": "r²SCAN+U (U = 2.3 eV on Co) in a supercell, on paths from nudged elastic bands in the learned potential PET-OMat", "program": "The DFT code, with UPET 0.3.1 and ASE 3.30 for the paths", "known_error": "For doubly charged ions in magnets we have compared only two barriers with measurements, and r²SCAN+U was within the measured range for Co in CoO, and 0.4 eV above it for Ni in NiO, where half of that came from a saddle that ended in a higher electronic state."}, "notes": ["The barrier is the least energy, above the lowest form of one isolated vacancy, at which the hops that were found join into an endless path. The energy to make the vacancy, its binding to other defects, and zero-point motion are left out.", "The supercell has 80 atoms and repeats every 11.1 Å, with the crystal's lattice held. The vacancy is made by removing O²⁻, against a uniform background charge, so no polaron goes with it.", "The potential's own figures come from structures that the learned potential PET-OMat relaxed and DFT didn't. The potential was trained on PBE, and has no notion of charge.", "An element's sites are numbered in the order in which the structure lists them.", "The search follows a limited number of forms and hops, and can miss a lower path.", "Fixed settings of the search for hops, unless a run says otherwise: BFGS relaxes the defect's forms to 0.015 eV/Å or for 150 steps, whichever comes first. Each hop is first relaxed halfway along, in up to 5 of the roomiest ways past the atoms in between. Only hops that may bear on a barrier, and a few more, get a band, by one of those ways. Another way gets one only if its middle lies below that band's top, so a lower way can be missed. A band starts with 5 to 9 images between its ends, and has springs of 1 eV/Å² and the improved tangent. FIRE moves it to 0.3 eV/Å or for 25 steps, and then, with its top image climbing and looser limits for the others, to 0.04 eV/Å or for 80 steps. A band that passes a resting place is split there. A top image that hasn't settled is then moved on its own, by BFGS. A hop is given up if its ends relax to other places, if over 0.12 eV/Å is left on its top image, or if an atom jumps over 2.2 Å between images. In a larger cell BFGS relaxes each form and saddle to 0.01 eV/Å or for 110 steps, with a saddle kept from moving along its unstable mode, or along its band if none is found. It counts as lost there if its fastest atom's distance to one of its 4 nearest neighbours changes by over 0.3 Å. Any band still running 120 minutes into the search is stopped, and so is any relaxation at 180 minutes.", "Fixed settings of the denser bands in PET-OMat: up to 12 hops that still have no saddle, and may decide the easiest path or the barrier that was asked for, get such bands from two starts, and keep the lower. Those have 7 to 35 images between their ends, whatever number the run has set, and springs of 5 eV/Å². FIRE moves them whole for up to 250 steps, and only then do their top images climb, by BFGS. They are given up 220 minutes into the search, and in this potential the search's other two limits on time are 180 minutes longer than usual.", "Fixed settings of DFT's correction of a hop: it takes up to 10 quasi-Newton steps, which start from the potential's force constants and move no atom over 0.2 Å. They end once the next is predicted to change the energy by under 0.02 eV, or 0.06 after the last that is allowed, and that change is added. A saddle whose first forces reach 0.15 eV/Å (rms) is also tested by a step off it, if any step is left.", "The values leave out spin–orbit coupling.", "The remaining notes are on the crystal's structure and ground state.", "In our tests on oxides, the gap in r²SCAN with a U missed measured ones by 0.5 eV on average, and was about as often too wide as too narrow.", "r²SCAN+U can choose the wrong magnetic order, or give one to a crystal that really has none."], "caution": "Some of these results are doubtful; see the notes after them.", "values": {"barrier_eV": 0.81, "path_crosses_the_crystal": "in all three directions", "hops_calculated_in_DFT": [{"between": "O2 and O2", "length_Å": 2.77, "direction": "along b", "saddle_above_the_lowest_form_eV": 0.23}, {"between": "O2 and O1", "length_Å": 2.8, "saddle_above_the_lowest_form_eV": 0.75}, {"between": "O2 and O1", "length_Å": 2.8, "saddle_above_the_lowest_form_eV": 0.81}, {"between": "O2 and O1", "length_Å": 2.8, "saddle_above_the_lowest_form_eV": 0.81}, {"between": "O2 and O2", "length_Å": 2.95, "direction": "in the ac plane", "saddle_above_the_lowest_form_eV": 1.0}, {"between": "O2 and O2", "length_Å": 2.88, "direction": "along b", "saddle_above_the_lowest_form_eV": 1.4}], "energy_above_the_lowest_form_eV": {"O2": 0.0, "O1": 0.2}, "neighbours_of_the_moving_ion": {"at_the_limiting_saddle": "1 Co at 1.74 Å and 2 Sr at 2.43 Å", "nearest_other_atom_there": "O at 2.75 Å", "nearest_Co_there_had_they_not_moved": "1.64 Å", "nearest_Co_when_it_is_on_its_lattice_site": "1 at 1.90 Å"}, "by_the_learned_potential_alone": {"barrier_without_size_correction_eV": 0.67, "energies_along_the_limiting_hop_without_size_correction_eV": [0.05, 0.05, 0.4, 0.67, 0.33, 0.06, 0.0], "limiting_hop_bows_by_Å": 0.1}}, "structure": {"cell": {"a": 9.544, "b": 5.648, "c": 5.687, "beta": 126.13}, "sites": [["Sr", "4i", 0.2497, 0, 0.7481], ["Co", "2a", 0, 0, 0], ["Sb", "2d", 0, 0.5, 0.5], ["O", "4i", 0.2435, 0, 0.1934], ["O", "8j", 0.0271, 0.2548, 0.2837]], "relaxed_in": "r²SCAN+U (U = 2.3 eV on Co)", "starting_structure": "a calculated one from the Materials Project"}, "ground_state": {"method": "r²SCAN+U", "program": "dft", "energy_above_hull_meV_per_atom": 5, "magnetic_order": "antiferromagnetic", "kind_of_order_is_decided_in_this_method": false}, "notes_on_the_results": {"notes": ["Those differ slightly, which adds to the error of any difference between the runs, and can by itself fail a check.", "In PET-OMat the perfect supercell is slightly unstable: relaxed from small random shifts, its atoms end up to 0.17 Å from their sites, and its energy falls by 0.7 meV per atom, or 0.05 eV in all. The hops are those of the distorted supercell, with one of each kind standing for the rest, though sites that should be alike differ by 0.04 eV.", "As the potential relaxes it in this supercell, without DFT, the vacancy is lowest at O1. It is 0.01 eV higher at O2.", "The path that was followed crosses the crystal along b. With other hops, which only the potential followed here and puts no higher than the limiting one, a path crosses the crystal in the (2 0 −1) plane.", "The barrier isn't corrected for the strain between the defect and its periodic copies, which is often worth 0.1 eV. The potential's correction, from a cell of 320 atoms (16.0 Å), wasn't applied, since the potential misses r²SCAN+U's energy for a form or saddle here by over 0.2 eV. The potential's own barrier is about the same in both cells, at 0.67 and 0.70 eV. By a sum over point charges, the charge's interaction with its copies makes the barrier too high by about 0.5 eV divided by the static permittivity, which wasn't calculated.", "The supercell's net moment is 0.0 μB with the vacancy at rest, and 0.0 at the saddle, where the moving O has 0.3. Each was started from one pattern of spins, and other states of the spins or orbitals, which weren't searched, could shift the barrier.", "On the potential's vacancy and saddle, r²SCAN+U found forces of 0.47 eV/Å (rms). Relaxing them in r²SCAN+U moved atoms by up to 0.30 Å. That took 3 steps for the vacancy and 4 steps for the saddle.", "Of 15 candidate hops, the potential has a finished band for 9. With no correction for the cell's size, it has the limiting hop's top at 0.67 eV. The lowest hops that this calculation left to the potential are one from O2 to O2, of 2.80 Å in the ac plane, with its top at 0.37 eV; one from O2 to O1, of 2.81 Å, at 0.43 eV; one from O2 to O2, of 3.44 Å along [101], at 1.74 eV. Those with no finished band include one from O1 to O1, of 3.63 Å, whose roughly relaxed middle lies at 2.03 eV.", "Joining hops into one network in all three directions takes 0.81 eV, by a calculation that rests partly on structures which only the potential relaxed.", "To the potential this lattice is squeezed, with a mean pressure of 4.8 GPa, which can shift its own values. PET-OMat learned the oxides and fluorides of Co with a Hubbard U. PET-OMat takes no spins as input, and learned mostly from parallel ones.", "In the supercell the potential has 0.67 eV for the saddle that limits its own easiest path, and on the same structures, with no atom moved, a second potential, MACE-MPA-0, has 0.73 eV."]}, "run_times": {"this_property": ["The learned potential PET-OMat, relaxations and nudged elastic bands for a vacancy's hops, then single points of the smaller cell in MACE-MPA-0 (79 atoms, at least 9 paths, minima and saddles relaxed again with 319 atoms): 6.8 min on 16 vCPUs (AMD EPYC).", "The learned potential PET-OMat, finite-difference Hessian to precondition DFT's steps, 8 runs (79 atoms): 37 to 83 s each on 4 vCPUs, summing to 7.7 min.", "r²SCAN+U single point, 32 runs (79 atoms, 1 k-point, spin-polarised, charged cell): 62 s to 4.5 min each on 4 vCPUs, summing to 65 min.", "r²SCAN+U single point, with its SCF unconverged, 12 runs (79 atoms, 1 k-point, spin-polarised, charged cell): 9.2 to 20 min each on 4 vCPUs, summing to 2.6 h.", "r²SCAN+U single point, 18 runs (79 atoms, 1 k-point, spin-polarised, charged cell): 2.2 to 11 min each on 16 vCPUs, summing to 93 min.", "r²SCAN+U single point, 3 runs (79 atoms, 1 k-point, spin-polarised, charged cell): 6.6 to 9.0 min each on 4 vCPUs (Intel Xeon), summing to 24 min.", "Together these used 43 vCPU-hours."]}}